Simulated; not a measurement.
{"formula": "CaHg2", "space_group": "P6/mmm", "property": "surface energy and work function", "of": {"face": "(0 0 0 1)", "terminations": ["Ca, with 2 Hg at 1.79 Å beneath it as cut", "2 Hg, with Ca at 1.79 Å beneath it as cut"]}, "method": {"name": "r²SCAN on a slab", "program": "dft", "known_error": "In our r²SCAN tests, work functions were 0.2 eV too low on average and up to 0.7 (37 faces of 16 crystals), and five elements' mean surface energies within 21% of measurement; compounds' are untested."}, "notes": ["The surface stress is rough: in our test on one face of a metal, it went from 0.8 to 1.9 N/m with the mesh and the thickness.", "The cut breaks 28.4 Ca–Hg (3.37 Å) and 4.7 Ca–Ca (3.58 Å) bonds per nm², for the two new faces together.", "The slab's two sides differ, so its energy and stress are their means, and any pair of numbers is in the order of the terminations.", "The slab is bare and stoichiometric. A learned potential (PET-OMat) chose its cut and starting positions, from which r²SCAN relaxed it, with its middle held. A reconstruction may have been missed, and no other thickness was tried.", "The values leave out spin–orbit coupling."], "values": {"mean_surface_energy_J_per_m2": 0.67, "work_function_eV": [2.39, 3.99], "mean_tensile_surface_stress_averaged_over_directions_N_per_m": 0.0, "outer_atoms_move_out_from_slab_middle_A": [{"Ca": -0.12}, {"Hg": -0.17}]}, "structure": {"cell": {"a": 4.94, "c": 3.576}, "sites": [["Ca", "1a", 0, 0, 0], ["Hg", "2d", "1/3", "2/3", 0.5]], "relaxed_in": "r²SCAN", "starting_structure": "a calculated one from the Materials Project", "slab": {"atoms": 12, "thickness_A": 14.3, "surface_cell": {"a": 4.94, "b": 4.94, "gamma": 120.0}}}, "ground_state": {"method": "r²SCAN", "program": "dft", "energy_above_hull_meV_per_atom": 0, "magnetic_order": "none"}, "notes_on_the_results": {"notes": ["Another cut of this face gives 0.69 J/m²."]}, "run_times": {"this_property": ["The learned potential PET-OMat, first guess at the structure, which DFT may not use (3 atoms): 9 s on 4 vCPUs (AMD EPYC).", "The learned potential PET-OMat, screening and relaxations of candidate slabs, 3 runs (at most 112 atoms): from 23 s (1 face) to 2.9 min (12 faces) on 16 vCPUs (AMD EPYC), summing to 3.9 min.", "r²SCAN relaxation in a fixed cell, 4 runs (cell with vacuum, 4 steps): from 13 s (12 atoms, 88 k-points) to 35 s (24 atoms, 40 k-points) on 16 vCPUs (AMD EPYC), summing to 94 s.", "r²SCAN single point, 4 runs: from 10 s (6 atoms, 1,463 k-points) to 27 s (24 atoms, 77 k-points, cell with vacuum) on 16 vCPUs (AMD EPYC), summing to 79 s.", "r²SCAN single point, 4 runs: from 10 s (3 atoms, 2,299 k-points) to 31 s (3 atoms, 2,816 k-points) on 4 vCPUs (AMD EPYC), summing to 1.7 min.", "Together these used 1.9 vCPU-hours.", "These runs were for 4 cuts of its faces together."]}}